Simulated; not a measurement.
{"formula": "Ti3Fe2Ni", "space_group": "P4/mmm", "property": "relaxed structure and formation energy", "method": {"name": "r²SCAN", "program": "dft", "known_error": "On magnetic metals in our tests, it missed measured formation enthalpies by 0.08 eV per atom and volumes by 2% on average. Its competing phases and elements may have used any of our builds. Put on one zero, their energies agreed within 0.13 meV per atom in nine of ten, but about one magnetic run in fifty ended in another state."}, "notes": ["A learned potential took the relaxation's first steps, and DFT finished it. No distortion of lower symmetry was looked for, except any that an order of spins or orbitals brings, so the crystal may be unstable against one.", "The hull is built from a list of measured and predicted phases of these elements, in the same method. Most of those were relaxed by a learned potential and then loosely by DFT, which in a few left the potential's cell as it was.", "In our tests the cohesive energies of 22 transition metals missed by 0.4 eV per atom on average, and a compound carries its elements' errors in proportion.", "The states at the Fermi level are averaged over about 0.1 eV.", "A label such as Ti1 counts that element's sites, in the structure's order.", "The formation energy is relative to ω-Ti (lower in r²SCAN than its usual form), ferromagnetic bcc Fe and ferromagnetic fcc Ni.", "Our list of phases has no other structure of this formula, so none was compared.", "r²SCAN puts the magnetic metals Cr, Fe and Co too low in energy beside many of their compounds, so one that has been made can seem unstable, most of all where that element is among its competing phases. In our tests, the formation energies of CoSb, Co₂P, Zr₂Co, HfCo₂, FeGe, FeSi and Cr₃Si lay about 0.1 to 0.2 eV per atom above measured ones, but those of Pt's alloys with Cr or Fe (CrPt₃, FePt, FePt₃ and Fe₃Pt) lay about as far below.", "r²SCAN can give a metal moments that are too large, or that the real one lacks, and can choose the wrong order."], "values": {"formation_energy_eV_per_atom": -0.271, "energy_above_hull_meV_per_atom": 15, "cohesive_energy_eV_per_atom": 4.94, "band_gap_eV": 0.0, "states_at_fermi_level_per_eV_per_atom": 0.62, "unenhanced_sommerfeld_coefficient_mJ_per_K2_per_mol_of_atoms": 1.46, "density_g_per_cm3": 6.54, "volume_Å3_per_atom": 13.29, "magnetic_order": "ferrimagnetic", "kind_of_order_is_decided_in_this_method": true, "net_moment_μB_per_formula_unit": 0.97, "dimensions_of_bonding": 3, "is_polar": false, "nearest_neighbours_Å": {"Ti–Fe": 2.54, "Ti–Ni": 2.61}, "neighbours": {"Ti1": "8 Fe at 2.60 Å and 6 Ti (2 at 2.93 and 4 at 2.99 Å)", "Ti2": "4 Fe at 2.54 Å, 4 Ni at 2.61 Å and 6 Ti (1 at 2.93, 4 at 2.99 and 1 at 3.04 Å)", "Fe": "8 Ti (4 at 2.54 and 4 at 2.60 Å), 1 Ni at 2.93 Å and 5 Fe (4 at 2.99 and 1 at 3.03 Å)", "Ni": "8 Ti at 2.61 Å, 2 Fe at 2.93 Å and 4 Ni at 2.99 Å"}, "lowest_mixture_of_other_formulas": [{"formula": "TiFe", "space_group": "Pm-3m", "share_of_atoms": 0.667, "formation_energy_eV_per_atom": -0.228, "structure_is_from": "the Materials Project"}, {"formula": "TiNi", "space_group": "Cmcm", "share_of_atoms": 0.333, "formation_energy_eV_per_atom": -0.4, "structure_is_from": "the Materials Project"}], "energy_above_that_mixture_meV_per_atom": 15}, "structure": {"cell": {"a": 2.994, "c": 8.898}, "sites": [["Ti", "1a", 0, 0, 0], ["Ti", "2g", 0, 0, 0.3291], ["Fe", "2h", 0.5, 0.5, 0.1705], ["Ni", "1d", 0.5, 0.5, 0.5]], "relaxed_in": "r²SCAN", "before_relaxation": {"source": "a calculated one from the Alexandria database", "space_group": "P4/mmm", "cell": {"a": 2.94, "c": 9.123}, "sites": [["Ti", "1a", 0, 0, 0], ["Ti", "2g", 0, 0, 0.3265], ["Fe", "2h", 0.5, 0.5, 0.1646], ["Ni", "1d", 0.5, 0.5, 0.5]]}}, "notes_on_the_results": {"notes": ["The relaxed crystal is itself among the listed phases, one from Alexandria."]}, "run_times": {"relaxation_and_ground_state": ["The learned potential PET-OMat, first guess at the structure, which DFT may not use (6 atoms): 8 s on 4 vCPUs (AMD EPYC).", "r²SCAN single point, 5 runs (spin-polarised): from 17 s (6 atoms, 128 k-points) to 6.0 min (12 atoms, 294 k-points, light settings) on 4 vCPUs (AMD EPYC), summing to 11 min.", "r²SCAN relaxation, 4 runs (spin-polarised): from 11 s (6 atoms, 486 k-points, 6 steps) to 33 s (12 atoms, 528 k-points, 4 steps) on 16 vCPUs (AMD EPYC), summing to 85 s.", "r²SCAN single point, 14 runs: from 8 s (6 atoms, 588 k-points, light settings) to 36 s (12 atoms, 294 k-points, spin-polarised, light settings) on 4 vCPUs (AMD EPYC), summing to 4.2 min.", "r²SCAN single point, 8 runs (12 atoms, spin-polarised): from 10 s (243 k-points, light settings) to 34 s (528 k-points) on 16 vCPUs (AMD EPYC), summing to 2.6 min.", "r²SCAN single point with band energies (6 atoms, 1,152 k-points, bands at 247 k-points, spin-polarised): 12 s on 16 vCPUs (AMD EPYC).", "Together these used 2.1 vCPU-hours."]}}